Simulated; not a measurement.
{"formula": "YMg", "space_group": "P4/nmm", "property": "Bader charges", "method": {"name": "r²SCAN, with Bader's analysis of the density", "program": "our DFT code", "known_error": "In our tests on over 100 crystals, our DFT code's and VASP's mean charges of an element differed by 0.01 e in the median, and by about 0.3 e at most, in perchlorates, where our DFT code's match a calculation with all the electrons."}, "notes": ["A Bader charge is not an oxidation state: in a salt it's usually smaller, and in an alloy it also counts how the atoms share the space.", "Our own script averages the atoms' charges, and gives any maximum of the density on a bond between two like atoms of a non-metal or metalloid to those atoms.", "Electrons between the atoms, as in an electride, count as an atom's unless the density has a maximum there.", "The remaining notes are on the crystal's structure and ground state.", "r²SCAN can give a metal moments that are too large, or that the real one lacks, and can choose the wrong order."], "caution": "Some of these results are doubtful; see the notes after them.", "structure": {"origin_choice": 2, "cell": {"a": 3.5, "c": 9.195}, "sites": [["Y", "2c", 0.25, 0.25, 0.1428], ["Mg", "2c", 0.25, 0.25, 0.6025]], "relaxed_in": "r²SCAN", "starting_structure": "a calculated one from the Alexandria database"}, "values": {"mean_charges_e": {"Y": null, "Mg": -0.46}, "mean_basin_volumes_Å3": {"Y": 26.7, "Mg": 28.1}, "electrons_outside_the_atoms_per_formula_unit": null}, "ground_state": {"method": "r²SCAN", "program": "our DFT code", "energy_above_hull_meV_per_atom": 68, "magnetic_order": "antiferromagnetic", "kind_of_order_is_decided_in_this_method": false}, "notes_on_the_results": {"notes": ["The density has maxima away from the nuclei, whose 0.16 electrons per formula unit belong to no atom.", "Some are so faint that a small change of the density could remove them. Y has +0.63 e with them and about +0.46 without, so its charge is not settled.", "The basins leave out 3% of the cell, where the density is under 0.001 electrons per bohr³ or belongs to no atom.", "The remaining notes are on the crystal's structure and ground state.", "The crystal lies 68 meV per atom above another structure of this formula, a measured one (COD 1539461) in space group Pm-3m.", "The magnetic order is undecided, since the lowest states are too close to rank with confidence.", "In its magnetic order, a distortion strains the crystal by up to 0.3%, which is averaged out in the structure that is given."]}, "run_times": {"this_property": ["Our DFT code, r²SCAN single point with Bader charges (16 atoms, 512 k-points, spin-polarised): 90 s on 16 vCPUs (Intel Xeon)."]}}